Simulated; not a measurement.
{"formula": "CaYPd6", "space_group": "P4/mmm", "property": "orbital make-up of the electronic states", "method": {"name": "r²SCAN, with Löwdin's projections of the states", "program": "our DFT code", "known_error": "In our tests on 61 crystals, our DFT code and VASP agreed within 0.05 eV on a centre and 1 point on a share nine times in ten, but another choice of orbitals often changes a share by 10 to 60% of itself, and typically moves a centre by 0.1 eV, or by 0.3 for an early metal's d and 0.7 for a metal's p."}, "notes": ["Our DFT code projects the states on free atoms' orbitals, made orthogonal by Löwdin's method, and our own script averages over energy, so counts and shares are approximate.", "A shell's centre is the mean energy of the middle 80% of its filled states, over all its element's atoms, and its marks are the means around their 10% and 90% points. Its count includes its share of the bonds, so a formally empty shell has one too.", "Energies are from the Fermi level, and states are counted down to −12 eV, or −17 for Y 4d. A shell may have gaps between its marks, so its centre is a mean and needn't be a level. Weight in a distant band can pull a mark far out, and the centre too.", "Densities of states are of both spins, and are converged to about 5%, except beside narrow peaks and in dips. Those at the Fermi level are averaged over about 0.1 eV, so beside a steep edge they take in its tail.", "The rest of the states lies in shells that aren't named, such as most elements' outer s, or in no orbital, as between the atoms. Most metals' empty p shells aren't projected on, so their neighbours' counts and shares take in part of that weight.", "The empty d shell of Ca is projected on for the shares, and not for the counts.", "The d shells of Ca and Y are wide enough to take in part of the neighbours' states, so their weight in the filled states and at the Fermi level can be too high."], "structure": {"cell": {"a": 4.102, "c": 8.161}, "sites": [["Ca", "1a", 0, 0, 0], ["Y", "1b", 0, 0, 0.5], ["Pd", "1c", 0.5, 0.5, 0], ["Pd", "1d", 0.5, 0.5, 0.5], ["Pd", "4i", 0, 0.5, 0.2524]], "relaxed_in": "r²SCAN", "starting_structure": "a calculated one, made by putting other elements into a structure from the Materials Project or the Crystallography Open Database and relaxing it with the learned potential PET-OMat"}, "values": {"filled_shells": {"Y 4d": {"electrons_per_atom": 1.9, "centre_eV": -2.83, "lower_mark_eV": -4.2, "upper_mark_eV": -0.8}, "Pd 4d": {"electrons_per_atom": 9.4, "centre_eV": -2.38, "lower_mark_eV": -3.9, "upper_mark_eV": -0.8}}, "states_at_the_fermi_level_per_eV_per_atom": 0.65, "mean_states_per_eV_per_atom_in_ranges_from_the_fermi_level": {"−1.5 to 0 eV": 1.28, "−0.3 to 0 eV": 0.93, "0 to 0.3 eV": 0.39, "0 to 1.5 eV": 0.22}, "shares_at_the_fermi_level_percent": {"Pd 4d": 60, "Y 4d": 10, "Ca 3d": 6, "the rest": 24}, "states_at_the_fermi_level_per_eV_per_atom_of_its_element": {"Ca 3d": 0.33, "Y 4d": 0.51, "Pd 4d": 0.52}}, "ground_state": {"method": "r²SCAN", "program": "our DFT code", "energy_above_hull_meV_per_atom": 27, "magnetic_order": "none"}, "notes_on_the_results": {"notes": ["Within 1.5 eV of the Fermi level the density of states, per eV and atom and averaged over about 0.1 eV, is highest (2.64) at the lower end of that range. Within 1.5 eV of the Fermi level it is lowest (0.077) at the upper end of that range."]}, "run_times": {"this_property": ["Our DFT code, r²SCAN single point with density of states, 2 runs (8 atoms, 405 k-points, 2,048-point k-mesh for the density of states): 15 s each on 16 vCPUs (AMD EPYC).", "Of these, the runs added for the analysis of the shells (methods run: r²SCAN) used 4.0 vCPU-minutes.", "Of these, the runs added for the analysis of the Fermi level (methods run: r²SCAN) used 4.0 vCPU-minutes.", "A calculation may also rest on runs that weren't added for it."]}}